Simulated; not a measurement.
{"formula": "RbKRhF6", "space_group": "P3m1", "property": "altermagnetism and spin splitting", "method": {"name": "r²SCAN", "program": "dft", "known_error": "Its classing of a given order agreed with a second analysis for all 137 antiferromagnets in our tests, so it is as sure as the calculated order and structure."}, "notes": ["In the calculated order, spins are opposed in all of the Rh–Rh pairs at 4.70 Å and in none at 5.82 Å. The real crystal's pattern can be another.", "The remaining notes are on the crystal's structure and ground state.", "r²SCAN can choose the wrong magnetic order, or give one to a crystal that really has none."], "caution": "The crystal's structure or ground state is in some doubt; see the notes after the results.", "values": {"is_altermagnet": false, "largest_spin_moment_within_a_sphere_μB": 0.59}, "structure": {"cell": {"a": 5.824, "c": 4.701}, "sites": [["Rb", "1a", 0, 0, 0], ["K", "1b", "1/3", "2/3", 0.4254], ["Rh", "1c", "2/3", "1/3", 0.7118], ["F", "3d", 0.5071, 0.4929, 0.9359], ["F", "3d", 0.8246, 0.1754, 0.4844]], "relaxed_in": "r²SCAN", "starting_structure": "a calculated one from the Alexandria database"}, "ground_state": {"method": "r²SCAN", "program": "dft", "energy_above_hull_meV_per_atom": 4, "magnetic_order": "antiferromagnetic"}, "notes_on_the_results": {"notes": ["It isn't an altermagnet, since a translation takes one spin's atoms to the other's, which makes the two spins' bands the same at every k-point. None of the orders that were searched is one.", "The remaining notes are on the crystal's structure and ground state.", "Without a U, the gap in r²SCAN of a compound with moments on an open d shell can be several times too narrow.", "The ground state leaves out spin–orbit coupling, which is strong on Rh, and can change or remove the moments, and with them the order and any gap."]}}